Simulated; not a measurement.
{"property": "how strain changes a hop's barrier", "host": "zinc-blende GaP", "formula": "GaP", "defect": "an interstitial Mg", "symbol": "Mg_i", "method": "Plane-wave PAW DFT, in a supercell of 256 sites with one k-point away from Γ, Gaussian smearing of 0.01 eV and no symmetry, at 0 K and without vibrations, dispersion or spin–orbit coupling. The starts are the lowest form and the highest saddle of the lowest path for long-range travel that a search with elastic bands had found in r²SCAN, without strain and with an older build. r²SCAN relaxed the atoms to 0.005 eV/Å without strain, and to 0.01 at each strain of the series. The saddle, to twice those forces, came from a minimum-mode search that tested its curvature and order once but not its ends, and was mostly followed by relaxations across that mode and our own Newton steps along it. HSE06 and PBEsol each moved the atoms again, without strain. Each method has its own lattice and elastic constants, and its cutoff's middle is 450 eV in r²SCAN, 390 eV in HSE06 and 390 eV in PBEsol. Each relaxed cell was searched for lower electronic states. A strained one starts from the unstrained structure and magnetic order, so another form may come lower under strain. Dipoles come from the stress less the perfect supercell's, averaged over the defect's own symmetry. Charged formation energies have Kumagai and Oba's correction, with r²SCAN's static permittivity and its slope in the strain. Their dipoles take the band edge's own slope, in place of the program's estimated offset. A barrier is a plain difference of energies.", "known_error": "This kind missed its check against measurements. The main methods missed five measured migration volumes, all small, by 93% of their mean size on average. Only one was in a host with a gap, germanium, where r²SCAN has the right sign but over twice the size. No saddle's anisotropy was checked. A migration volume can depend on the supercell's size, mostly in oxides and Ge. In r²SCAN a larger supercell changed 13 of 77 migration volumes by over 10% and 0.5 Å³, with a median of 19% among those. Ten of them were among the 32 in oxides, and two among the five in Ge.", "definitions": "Strain and stress are positive in tension. The conventional cell's a lies along x and its b in the plane of x and y, and tensors are listed as xx, yy, zz, yz, xz and xy. The elastic dipole is minus the formation energy's slope in the strain, with the atoms' chemical potentials fixed. The relaxation volume is that energy's slope in the pressure, where 1 Å³ is 6.24 meV/GPa. It's the crystal's change of volume at a fixed number of sites. An atom's listed neighbours are only its nearest, and may leave out bonds that are over about a tenth longer. A charged defect's values depend on where its electrons go, and have the Fermi level tied to the valence band's top unless they name the conduction band. Where a strain splits either edge, dipoles and slopes take its mean. The barrier is the saddle's energy over the lowest form's, which needn't lie beside it, and leaves out the defect's formation. The migration dipole is the saddle's less the mean over the lowest form's orientations, and a positive migration volume means that pressure raises the barrier. Under biaxial strain the crystal is a film on the named plane with a free face, and under uniaxial stress a bar along the named direction with free sides, both by linear elasticity. Slopes are for the printed orientation under each equivalent plane or direction. The series takes at each sign the one that lowers the energy most, as if the defect could turn, and does so for the form and the saddle separately, so it gives the easiest copy of this hop, which needn't be enough for long-range travel. The barrier's slopes hold only while a strain splits the lowest form's orientations by less than kT.", "notes": ["This charge needn't be the stable one at a given Fermi level."], "host_crystal": {"space_group": "F-43m", "a_b_c_Å": {"r²SCAN": [5.452, 5.452, 5.452], "HSE06": [5.465, 5.465, 5.465], "PBEsol": [5.438, 5.438, 5.438]}, "volume_per_atom_Å3": {"r²SCAN": 20.26, "HSE06": 20.4, "PBEsol": 20.1}, "bulk_modulus_GPa": {"r²SCAN": 88, "HSE06": 88, "PBEsol": 85}, "elastic_constants_in_r²SCAN_GPa": {"C11": 142, "C12": 61, "C44": 73}, "band_gap_eV": {"r²SCAN": 1.85, "HSE06": 2.27, "PBEsol": 1.46}, "gap_under_pressure_meV_per_GPa": {"r²SCAN": -19.1, "HSE06": -20.1, "PBEsol": -21.1}}, "lowest_form": {"charge": 2, "net_spin_μB": 0, "structure_in_r²SCAN": {"point_group_within_0.04_Å": "-43m", "in_words": "One Mg lies between the sites, with 4 P at 2.44 Å and 6 Ga at 2.86 Å.", "nearest_atoms_Å": ["Mg 0.00 0.00 0.00", "P -1.41 -1.41 1.41", "P 1.41 1.41 1.41", "P 1.41 -1.41 -1.41", "P -1.41 1.41 -1.41", "Ga 0.00 0.00 2.86", "Ga 0.00 0.00 -2.86", "Ga 0.00 -2.86 0.00", "Ga 2.86 0.00 0.00", "Ga -2.86 0.00 0.00", "Ga 0.00 2.86 0.00"]}, "Bader_charges_and_volumes_in_r²SCAN": "Mg +1.65 e and 5.3 Å³; the perfect host's Ga +0.92 e and 14.7 Å³; the perfect host's P -0.92 e and 25.8 Å³", "elastic_dipole_eV": {"r²SCAN": [11.0, 11.0, 11.0, 0.0, 0.0, 0.0], "HSE06": [10.7, 10.7, 10.7, 0.0, 0.0, 0.0], "PBEsol": [10.7, 10.7, 10.7, 0.0, 0.0, 0.0]}, "relaxation_volume_Å3": {"r²SCAN": 20.0, "HSE06": 19.5, "PBEsol": 20.1}, "relaxation_volume_with_the_Fermi_level_at_the_conduction_band_Å3": {"r²SCAN": 13.9, "HSE06": 13.1, "PBEsol": 13.4}}, "saddle": {"charge": 2, "net_spin_μB": 0, "structure_in_r²SCAN": {"point_group_within_0.04_Å": "3m", "in_words": "One Mg lies between the sites, with 3 P at 2.39 Å and 3 Ga at 2.56 Å. The host's other largest moves are Ga by 0.30 Å, Ga by 0.30 Å and Ga by 0.30 Å.", "nearest_atoms_Å": ["Mg 0.00 0.00 0.00", "P -2.16 0.72 -0.72", "P 0.72 -2.16 -0.72", "P 0.72 0.72 2.16", "Ga -0.79 -0.79 -2.31", "Ga 2.31 -0.79 0.79", "Ga -0.79 2.31 0.79"]}, "Bader_charges_and_volumes_in_r²SCAN": "Mg +1.63 e and 5.7 Å³", "elastic_dipole_eV": {"r²SCAN": [12.7, 12.7, 12.7, 2.1, 2.1, -2.1], "HSE06": [12.3, 12.3, 12.3, 2.1, 2.1, -2.1], "PBEsol": [12.2, 12.2, 12.2, 2.0, 2.0, -2.0]}, "relaxation_volume_Å3": {"r²SCAN": 23.1, "HSE06": 22.5, "PBEsol": 23.0}, "relaxation_volume_with_the_Fermi_level_at_the_conduction_band_Å3": {"r²SCAN": 17.0, "HSE06": 16.0, "PBEsol": 16.3}}, "hop": {"largest_moves_between_its_ends": "Mg by (-1.4, -1.4, 1.4) Å", "barrier_eV": {"r²SCAN": 1.04, "HSE06": 1.05, "PBEsol": 0.96}, "migration_dipole_eV": {"r²SCAN": [1.7, 1.7, 1.7, 2.1, 2.1, -2.1], "HSE06": [1.6, 1.6, 1.6, 2.1, 2.1, -2.1], "PBEsol": [1.5, 1.5, 1.5, 2.0, 2.0, -2.0]}, "migration_volume_Å3": {"r²SCAN": 3.1, "HSE06": 2.9, "PBEsol": 2.9}, "slopes_of_the_barrier": {"meV_per_%_of_biaxial_strain": {"(0 0 1), (0 1 0), (1 0 0)": {"r²SCAN": -19, "HSE06": -18, "PBEsol": -17}}, "meV_per_%_of_strain_under_uniaxial_stress": {"[1 1 0], [1 0 -1], [0 1 -1]": {"r²SCAN": 12, "HSE06": 12, "PBEsol": 13}, "[1 -1 0], [0 1 1], [1 0 1]": {"r²SCAN": -31, "HSE06": -30, "PBEsol": -29}}}, "classical_rates_with_an_assumed_prefactor_of_1e13_per_s": {"at_400_°C": {"log10_of_hops_per_s": {"r²SCAN": 5.2, "HSE06": 5.2, "PBEsol": 5.8}, "factor_at_1_GPa_of_pressure": {"r²SCAN": 0.72, "HSE06": 0.73, "PBEsol": 0.73}, "range_of_the_methods_in_decades": 0.6}}}, "agreement_of_the_methods": "Each of the defect's volumes and slopes has 3 methods. Of the 8 that aren't close to zero, they agree on every sign, and their range is a median 6% of the largest size.", "series_in_r²SCAN": {"hydrostatic_pressure": {"volume_change_%": [-1.5, 0.0, 1.5], "pressure_GPa": [1.36, 0.0, -1.27], "lowest_form": {"mean_distance_from_Mg_to_its_4_nearest_P_Å": [2.427, 2.436, 2.445]}, "saddle": {"mean_distance_from_Mg_to_its_3_nearest_P_Å": [2.376, 2.387, 2.397]}, "barrier_eV": [1.063, 1.037, 1.012]}, "biaxial_strain_on_(0 0 1)_unless_another_is_named": {"strain_%": [-2.0, -1.0, 0.0, 1.0, 2.0], "stress_GPa": [-3.24, -1.57, 0.0, 1.46, 2.83], "volume_change_per_unit_strain": 1.15, "lowest_form": {"mean_distance_from_Mg_to_its_4_nearest_P_Å": [2.422, 2.429, 2.436, 2.443, 2.45]}, "saddle": {"mean_distance_from_Mg_to_its_3_nearest_P_Å": [2.371, 2.38, 2.387, 2.394, 2.402]}, "barrier_eV": [1.07, 1.055, 1.037, 1.016, 0.992]}, "uniaxial_stress_along_[1 1 0]_unless_another_is_named": {"strain_%": [-1.0, 0.0, 1.0], "stress_GPa": [-1.52, 0.0, 1.45], "volume_change_per_unit_strain": 0.56, "lowest_form": {"mean_distance_from_Mg_to_its_4_nearest_P_Å": [2.433, 2.436, 2.44]}, "saddle": {"direction": ["[1 1 0]", null, "[1 -1 0]"], "mean_distance_from_Mg_to_its_3_nearest_P_Å": [2.385, 2.387, 2.392]}, "barrier_eV": [1.024, 1.037, 1.007]}}, "run_times": ["r²SCAN relaxation and search for lower states of the perfect supercell, in the DFT code (256 atoms): 176 s on 32 vCPUs (AMD EPYC).", "r²SCAN relaxation and search for lower states, in the DFT code (257 atoms): 263 s on 32 vCPUs (AMD EPYC).", "r²SCAN relaxations and searches for lower states under strain of the perfect supercell, in the DFT code, 4 runs (256 atoms): 316 to 649 s each on 32 vCPUs (AMD EPYC).", "r²SCAN relaxations and searches for lower states under strain, in the DFT code (257 atoms): 3,936 s on 32 vCPUs (Intel Xeon).", "r²SCAN saddle search and search for lower states, in the DFT code (257 atoms): 1,173 s on 32 vCPUs (AMD EPYC).", "r²SCAN saddle searches and searches for lower states under strain, in the DFT code (257 atoms): 1,791 s on 32 vCPUs (Intel Xeon).", "HSE06 relaxation and search for lower states of the perfect supercell, in the DFT code (256 atoms): 56 s on one H200.", "HSE06 relaxation and search for lower states, in the DFT code (257 atoms): 67 s on one H100.", "HSE06 saddle search and search for lower states, in the DFT code (257 atoms): 91 s on one H100.", "PBEsol relaxation and search for lower states of the perfect supercell, in the DFT code (256 atoms): 196 s on 16 vCPUs (AMD EPYC).", "PBEsol relaxation and search for lower states, in the DFT code (257 atoms): 1,152 s on 16 vCPUs (Intel Xeon).", "PBEsol saddle search and search for lower states, in the DFT code (257 atoms): 758 s on 16 vCPUs (Intel Xeon)."]}